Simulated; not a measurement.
{"formula": "Cs2WI6", "space_group": "Fm-3m", "property": "band gap", "method": {"name": "HSE06, without phonons or spin–orbit coupling", "program": "dft", "known_error": "In our one test on a magnet of a 4d or 5d metal HSE06's gap was about 2 eV wider than the measured one, and in 44 magnetic insulators of 3d metals it missed by 0.7 eV on average."}, "notes": ["Whether the gap is direct is judged in the zone of the magnetic cell, which is twice as large as the crystal's primitive cell and folds its bands.", "Spin–orbit coupling, which is left out, may narrow this gap.", "In our tests on 207 iodides, it took 0.2 eV off the gap in the median, and up to 0.5.", "An atomic sphere holds only a third to three quarters of a 4d or 5d ion's spin.", "The remaining notes are on the crystal's structure and ground state.", "The magnetic orders were compared without spin–orbit coupling, which is strong on W, and can change which is lowest.", "r²SCAN+U+rVV10 can choose the wrong magnetic order, or give one to a crystal that really has none."], "caution": "The crystal's structure or ground state is in some doubt; see the notes after the results.", "values": {"band_gap_eV": 0.99, "gap_type": "indirect", "least_direct_gap_eV": 1.16, "band_gap_with_spin_orbit_eV": null, "sizes_of_the_largest_moments_within_atomic_spheres_μB": {"W": 1.49}}, "structure": {"cell": {"a": 11.469}, "sites": [["Cs", "8c", 0.25, 0.25, 0.25], ["W", "4a", 0, 0, 0], ["I", "24e", 0.2424, 0, 0]], "relaxed_in": "r²SCAN+U+rVV10 (U = 3 eV on W)", "starting_structure": "a calculated one, made by putting other elements into a structure from the Materials Project or the Crystallography Open Database and relaxing it with the learned potential PET-OMat"}, "ground_state": {"method": "r²SCAN+U+rVV10", "program": "dft", "energy_above_hull_meV_per_atom": 6, "band_gap_eV": 0.95, "band_gap_with_spin_orbit_eV": 0.76, "magnetic_order": "antiferromagnetic", "kind_of_order_is_decided_in_this_method": false}, "notes_on_the_results": {"notes": ["HSE06 with spin–orbit coupling isn't set up here for magnets. The change that the coupling makes in r²SCAN+U+rVV10 would leave a gap of 0.79 eV, but what it does to this partly filled shell there needn't hold in HSE06.", "The remaining notes are on the crystal's structure and ground state.", "The magnetic order is undecided, since the lowest states are too close to rank with confidence. The spins lie 8.1 Å or more apart and hardly couple, so they would be paramagnetic at all but the lowest temperatures.", "The gap depends on the order: in r²SCAN+U+rVV10 and on the same k-points, another state, with a net moment of 2.0 μB per formula unit, has a gap that is 0.13 eV narrower.", "The ground state's band edges weren't searched for again with spin–orbit coupling, so its gap with that may be too wide.", "The gap in r²SCAN+U+rVV10 may be too narrow, but a U on Mo or W can also open a gap in a crystal that is really a metal."]}, "run_times": {"this_property": ["HSE06 single point with band energies, 2 runs (18 atoms, 15 k-points, bands at 6 k-points, spin-polarised): 61 s to 1.8 min each on 32 vCPUs (Intel Xeon).", "PBEsol+U single point, 2 runs (18 atoms, 3 k-points, spin-polarised): 11 to 16 s each on 4 vCPUs (Intel Xeon).", "PBEsol+U search for the lowest filling of the orbitals (18 atoms, 3 k-points, spin-polarised, light settings): 2.5 min on 4 vCPUs (Intel Xeon).", "Together these used 1.7 vCPU-hours."]}}